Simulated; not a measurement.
{"formula": "Cs3Cu2NpBr9", "space_group": "C2/m", "property": "relaxed structure and formation energy", "method": {"name": "r²SCAN+rVV10", "program": "dft", "known_error": "On compounds of Pa to Cm in our tests, with or without rVV10, it missed over 50 measured formation enthalpies by 0.07 to 0.08 eV per atom and 147 volumes by 2.2% on average."}, "notes": ["A learned potential took the relaxation's first steps, and DFT finished it. No distortion of lower symmetry was looked for, except any that an order of spins or orbitals brings, so the crystal may be unstable against one.", "The values with spin–orbit coupling rest on a further run, with no atom moved and the spins started along c. All the others leave it out. With Pa to Cm we haven't tested the coupling's effect on the formation energy against measurement, and it can differ much between functionals and between programs.", "The hull is built from a list of measured and predicted phases of these elements, in the same method. Most of those were relaxed by a learned potential and then loosely by DFT, which in a few left the potential's cell as it was.", "In our tests the cohesive energies of 22 transition metals missed by 0.4 eV per atom on average, and a compound carries its elements' errors in proportion.", "In our tests the cohesive energies of Th to Cm missed by up to 1 eV per atom.", "The states at the Fermi level are averaged over about 0.1 eV.", "A label such as Cs1 counts that element's sites, in the structure's order.", "The formation energy is relative to bcc Cs, fcc Cu, α-Np and solid Br₂.", "Our list of phases has no other structure of this formula, so none was compared.", "r²SCAN binds monovalent Cu in halides too weakly against divalent Cu and the metal, by 0.3 to 0.5 eV for each Cu atom in our tests against measurement. So it makes the real CuCl, CuBr and CuI unstable, and halides with less Cu too stable.", "A partly filled 5f shell has several states in r²SCAN, and a calculation can end in one that is up to 0.1 eV per atom above the lowest, with another gap and another ranking of the magnetic orders. An order of the 5f electrons can distort a crystal far more here than it really does: in our tests it strained a cubic one by 3.5%.", "The moments on neptunium are the spins alone, without the orbital moment, which opposes the spin and is usually as large or larger. The real moments on neptunium, and their order, may be quite different, or they may vanish.", "Neptunium has no stable isotope, so this crystal is radioactive.", "Without a U, r²SCAN+rVV10 can turn an insulating oxide or halide with moments into a metal.", "r²SCAN+rVV10 can give a metal moments that are too large, or that the real one lacks, and can choose the wrong order."], "caution": "Some of these results are doubtful; see the notes after them.", "values": {"formation_energy_eV_per_atom": -1.496, "energy_above_hull_meV_per_atom": 41, "cohesive_energy_eV_per_atom": 3.42, "band_gap_eV": 0.0, "states_at_fermi_level_per_eV_per_atom": 0.21, "unenhanced_sommerfeld_coefficient_mJ_per_K2_per_mol_of_atoms": 0.49, "density_g_per_cm3": 5.14, "volume_Å3_per_atom": 31.93, "magnetic_order": "antiferromagnetic", "kind_of_order_is_decided_in_this_method": true, "net_moment_μB_per_formula_unit": 0.0, "formation_energy_with_spin_orbit_eV_per_atom": -1.484, "band_gap_with_spin_orbit_eV": 0.0, "states_at_fermi_level_with_spin_orbit_per_eV_per_atom": 0.3, "dimensions_of_bonding": 3, "is_polar": false, "nearest_neighbours_Å": {"Cu–Br": 2.5, "Np–Br": 2.81, "Cs–Br": 3.66}, "neighbours": {"Cs1 and Cs2": "12 Br at 3.66 to 4.01 Å [CsBr₁₂ cuboctahedron]", "Cu": "6 Br (5 at 2.50 to 2.71 and 1 at 3.17 Å) [CuBr₆ octahedron, uneven bonds, angles 79 to 101°]", "Np": "6 Br (2 at 2.81 and 4 at 2.82 Å) [NpBr₆ octahedron]", "Br1 and Br2": "2 Cu at 2.50 to 2.52 Å (180° apart) and 4 Cs at 3.66 to 3.87 Å", "Br3": "1 Np at 2.81 Å, 1 Cu at 3.17 Å and 4 Cs (3 at 3.75 and 1 at 3.89 Å)", "Br4": "1 Cu at 2.71 Å, 1 Np at 2.82 Å and 4 Cs (1 at 3.83, 2 at 3.91 and 1 at 4.01 Å)"}, "lowest_mixture_of_other_formulas": [{"formula": "Cs2NpBr6", "space_group": "Fm-3m", "share_of_atoms": 0.6, "formation_energy_eV_per_atom": -1.94, "structure_is_from": "the Materials Project"}, {"formula": "CsCu2Br4", "space_group": "I4/m", "share_of_atoms": 0.267, "formation_energy_eV_per_atom": -0.904, "structure_is_from": "Alexandria"}, {"formula": "Cs3Cu2Br5", "space_group": "Pnma", "share_of_atoms": 0.095, "formation_energy_eV_per_atom": -1.389, "structure_is_from": "the Materials Project"}, {"formula": "Cu", "share_of_atoms": 0.038}], "energy_above_that_mixture_meV_per_atom": 41}, "structure": {"cell": {"a": 13.53, "b": 7.493, "c": 9.465, "beta": 93.33}, "sites": [["Cs", "2a", 0, 0, 0], ["Cs", "4i", 0.3324, 0, 0.6817], ["Cu", "4i", 0.3407, 0, 0.1248], ["Np", "2c", 0, 0, 0.5], ["Br", "2b", 0, 0.5, 0], ["Br", "4e", 0.25, 0.25, 0], ["Br", "4i", 0.1653, 0, 0.3327], ["Br", "8j", 0.0899, 0.2644, 0.6757]], "relaxed_in": "r²SCAN+rVV10", "before_relaxation": {"source": "a calculated one from the Alexandria database", "space_group": "P-3m1", "cell": {"a": 8.116, "c": 10.114}, "sites": [["Cs", "1a", 0, 0, 0], ["Cs", "2d", "1/3", "2/3", 0.3542], ["Cu", "2d", "1/3", "2/3", 0.9681], ["Np", "1b", 0, 0, 0.5], ["Br", "3e", 0.5, 0, 0], ["Br", "6i", 0.1621, 0.8379, 0.6594]]}}, "notes_on_the_results": {"notes": ["The crystal's relaxation began in space group P-3m1 with 15 atoms in the primitive cell, and didn't keep that symmetry.", "Through its 6 Br, Cu shares corners with 3 Cu (Cu–Br–Cu 180°) and 3 Np. Through its 6 Br, Np shares corners with 6 Cu. That count leaves out Cs.", "Against the structure on which the magnetic orders were first compared, the lowest one's relaxation strains the crystal by up to 4.3% and shifts atoms by up to 0.12 Å.", "Any gap is under 0.05 eV. Its Fermi level lies about 0.3 eV below a gap of about 1.0 eV, with 2 holes between them for every 30 atoms. r²SCAN puts the filled 5f levels of neptunium too high and the empty ones too low, which can close a gap."]}, "run_times": {"relaxation_and_ground_state": ["The learned potential PET-OMat, first guess at the structure, which DFT may not use (15 atoms): 7 s on 4 vCPUs (Intel Xeon).", "r²SCAN+rVV10 single point, 2 runs (15 atoms, spin-polarised): 2.0 min (18 k-points) and 3.6 min (36 k-points, light settings) on 4 vCPUs (Intel Xeon).", "r²SCAN+rVV10 single point, 16 runs (spin-polarised): from 28 s (30 atoms, 36 k-points, light settings) to 21 min (60 atoms, 48 k-points, light settings) on 16 vCPUs, summing to 64 min.", "r²SCAN+rVV10 single point (30 atoms, 144 k-points, spin-polarised): 24 min on 32 vCPUs (Intel Xeon).", "r²SCAN+rVV10 relaxation, 5 runs (spin-polarised): from 5.3 min (15 atoms, 100 k-points, 10 steps) to 65 min (30 atoms, 144 k-points, 7 steps) on 16 vCPUs (Intel Xeon), summing to 2.1 h.", "r²SCAN+rVV10 single point with band energies, 2 runs (30 atoms, 144 k-points, bands at 102 k-points, spin-polarised): 4.3 to 64 min each on 16 vCPUs.", "r²SCAN+rVV10 single point with band energies (30 atoms, 144 k-points, bands at 102 k-points, spin-polarised): 11 min on 32 vCPUs (Intel Xeon).", "r²SCAN+rVV10 single point with density of states (30 atoms, 30 k-points, 240-point k-mesh for the density of states, spin-polarised): 9.8 min on 16 vCPUs (Intel Xeon).", "r²SCAN+rVV10+SOC single point with density of states (30 atoms, 30 k-points, 240-point k-mesh for the density of states): 79 min on 16 vCPUs (Intel Xeon).", "Together these used 111 vCPU-hours."]}}